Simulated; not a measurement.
{"material": "amorphous Al₀.₉Sm₀.₁O₁.₅ on GaN", "family": "amorphous insulators on GaN and silicon carbide", "design": {"channel": "GaN", "host": "Al", "guest": "Sm", "share": 0.1, "nitrogen": 0}, "what": "one periodic stack of amorphous Al₀.₉Sm₀.₁O₁.₅ and GaN(0001), with two interfaces", "formula": "Al45Ga120Sm5H18N120O84", "method": "Quenched from the melt with the learned potential PET-MAD, and partly relaxed in r²SCAN (our DFT code) with the channel's inner planes held. The barriers use this stack's line-up, HSE06 edges for the channel, and dielectric-dependent PBE0 edges for the vibrating glass. The channel is two mirrored halves, whose backs are capped with hydrogen and face each other across a gap.", "check_against_measurements": {"summary": "Barriers for holes were compared with 18 photoemission values from three groups, mostly of simple oxides on GaN. A change of insulator within one group's values was 0.63 eV off, against 1.03 eV for predicting no change, but among the metal oxides alone it was hardly better than predicting no change. Barriers for electrons failed the same check (1.6 eV off, no better than no change), and oxynitrides, the interface's own dipole and the other properties are unchecked.", "properties": {"barrier for holes": {"bar": "missed, with an error in a change of 0.63 eV, where 0.5 was allowed and predicting no change gives 1.03", "least_change_taken_as_resolved": "0.65 eV"}}, "failed": {"barrier for electrons": "an error in a change of 1.63 eV, against a bar of 0.50 and 1.60 for predicting no change"}}, "known_limit": "Against 12 measured cases on GaN and SiC, ten of this method's conduction edges were within about 0.8 eV, as often high as low. MgO's was about 3 eV too low, and that of an oxide of Al and Ti 1.5 eV too high. So a change in the barrier for electrons between insulators was no better than predicting none. Where our DFT code holds a lanthanide's 4f shell in the core, it uses pslibrary's PAW files with an added f projector. That projector was set by agreement with VASP, so a repeat in VASP isn't wholly independent.", "caveats": ["The learned potential treated Sm as Y. DFT has Sm with its 4f shell in the core, so the edges leave out any 4f levels.", "By our own rule, a cell is partly crystallised if its cations' strongest Bragg peak is over half a perfect crystal's. Glassy ones have 0.15 to 0.4 of it, and some lie between.", "The hybrid's gaps of these glasses can miss those of real films by about 2 eV either way. Silica's is 9.9 eV against a measured 8.9 (Afanas'ev and Stesmans, 2000), and MgO's barriers on GaN are 2.3 eV for holes and 0.1 for electrons, against a measured 1.2 and 2.8 (Supardan and colleagues, 2019)."], "against_photoemission": "This very pair wasn't compared. In the check's Al₂O₃ on GaN, the insulator's conduction edge over the channel's valence edge is 0.13 eV above the median of 3 series of measurements (whose values span 0.8 eV), and the barrier for holes is within 0.1 eV of the median of 2 series of measurements (whose values span 0.8 eV). This design may miss by another amount.", "quench_ps": 14.1, "partly_crystallised": false, "strongest_bragg_peak_of_the_cations": 0.143, "barriers_ev": {"electrons": 2.567, "holes": 1.372}, "r2scan_gap_at_one_k_point_ev": 2.251, "largest_force_left_ev_angstrom": 0.06, "structure_from_learned_potential": {"lattice_angstrom": [[9.567, 5.524, 0.0], [-9.567, 5.524, 0.0], [0.0, 0.0, 45.479]], "sites_fractional": [["Ga", 0.0012, 0.5009, 0.6157], ["Ga", 0.171, 0.8331, 0.6189], ["Ga", 0.0068, 0.0031, 0.6175], ["Ga", 0.1677, 0.3323, 0.617], ["Ga", 0.3325, 0.6635, 0.6165], ["Ga", 0.3389, 0.1675, 0.6161], ["Ga", 0.5065, 0.5057, 0.613], ["Ga", 0.6649, 0.8274, 0.6139], ["Ga", 0.5038, 0.9935, 0.6184], ["Ga", 0.6713, 0.3334, 0.612], ["Ga", 0.8399, 0.6714, 0.6194], ["Ga", 0.8343, 0.1693, 0.6184], ["N", 0.1685, 0.667, 0.6029], ["N", 0.3384, 0.9996, 0.6042], ["N", 0.1719, 0.1682, 0.6031], ["N", 0.3341, 0.4977, 0.6023], ["N", 0.4974, 0.8287, 0.6014], ["N", 0.5024, 0.3348, 0.6015], ["N", 0.6759, 0.6677, 0.6011], ["N", 0.8362, 0.0012, 0.6045], ["N", 0.665, 0.161, 0.6022], ["N", 0.8371, 0.5057, 0.6019], ["N", 0.0072, 0.837, 0.6037], ["N", 0.0019, 0.3326, 0.6027], ["Ga", 0.167, 0.6671, 0.56], ["Ga", 0.3341, 0.9993, 0.5606], ["Ga", 0.1672, 0.1669, 0.5599], ["Ga", 0.3326, 0.4997, 0.5595], ["Ga", 0.499, 0.8329, 0.5593], ["Ga", 0.4997, 0.3331, 0.5589], ["Ga", 0.6691, 0.667, 0.5589], ["Ga", 0.8343, 0.001, 0.5605], ["Ga", 0.6661, 0.1644, 0.5596], ["Ga", 0.8346, 0.5025, 0.5594], ["Ga", 0.001, 0.8334, 0.5606], ["Ga", 0.9999, 0.333, 0.56], ["N", 0.0, 0.5, 0.5458], ["N", 0.1667, 0.8333, 0.5458], ["N", 0.0, 0.0, 0.5458], ["N", 0.1667, 0.3333, 0.5458], ["N", 0.3333, 0.6667, 0.5458], ["N", 0.3333, 0.1667, 0.5458], ["N", 0.5, 0.5, 0.5458], ["N", 0.6667, 0.8333, 0.5458], ["N", 0.5, 0.0, 0.5458], ["N", 0.6667, 0.3333, 0.5458], ["N", 0.8333, 0.6667, 0.5458], ["N", 0.8333, 0.1667, 0.5458], ["Ga", 0.0, 0.5, 0.5027], ["Ga", 0.1667, 0.8333, 0.5027], ["Ga", 0.0, 0.0, 0.5027], ["Ga", 0.1667, 0.3333, 0.5027], ["Ga", 0.3333, 0.6667, 0.5027], ["Ga", 0.3333, 0.1667, 0.5027], ["Ga", 0.5, 0.5, 0.5027], ["Ga", 0.6667, 0.8333, 0.5027], ["Ga", 0.5, 0.0, 0.5027], ["Ga", 0.6667, 0.3333, 0.5027], ["Ga", 0.8333, 0.6667, 0.5027], ["Ga", 0.8333, 0.1667, 0.5027], ["N", 0.1667, 0.6667, 0.4886], ["N", 0.3333, 1.0, 0.4886], ["N", 0.1667, 0.1667, 0.4886], ["N", 0.3333, 0.5, 0.4886], ["N", 0.5, 0.8333, 0.4886], ["N", 0.5, 0.3333, 0.4886], ["N", 0.6667, 0.6667, 0.4886], ["N", 0.8333, 1.0, 0.4886], ["N", 0.6667, 0.1667, 0.4886], ["N", 0.8333, 0.5, 0.4886], ["N", 0.0, 0.8333, 0.4886], ["N", 1.0, 0.3333, 0.4886], ["Ga", 0.1667, 0.6667, 0.4456], ["Ga", 0.3333, 1.0, 0.4456], ["Ga", 0.1667, 0.1667, 0.4456], ["Ga", 0.3333, 0.5, 0.4456], ["Ga", 0.5, 0.8333, 0.4456], ["Ga", 0.5, 0.3333, 0.4456], ["Ga", 0.6667, 0.6667, 0.4456], ["Ga", 0.8333, 1.0, 0.4456], ["Ga", 0.6667, 0.1667, 0.4456], ["Ga", 0.8333, 0.5, 0.4456], ["Ga", 0.0, 0.8333, 0.4456], ["Ga", 1.0, 0.3333, 0.4456], ["N", 0.0, 0.5, 0.4315], ["N", 0.1667, 0.8333, 0.4315], ["N", 0.0, 0.0, 0.4315], ["N", 0.1667, 0.3333, 0.4315], ["N", 0.3333, 0.6667, 0.4315], ["N", 0.3333, 0.1667, 0.4315], ["N", 0.5, 0.5, 0.4315], ["N", 0.6667, 0.8333, 0.4315], ["N", 0.5, 0.0, 0.4315], ["N", 0.6667, 0.3333, 0.4315], ["N", 0.8333, 0.6667, 0.4315], ["N", 0.8333, 0.1667, 0.4315], ["Ga", 0.0, 0.5, 0.3885], ["Ga", 0.1667, 0.8333, 0.3885], ["Ga", 0.0, 0.0, 0.3885], ["Ga", 0.1667, 0.3333, 0.3885], ["Ga", 0.3333, 0.6667, 0.3885], ["Ga", 0.3333, 0.1667, 0.3885], ["Ga", 0.5, 0.5, 0.3885], ["Ga", 0.6667, 0.8333, 0.3885], ["Ga", 0.5, 0.0, 0.3885], ["Ga", 0.6667, 0.3333, 0.3885], ["Ga", 0.8333, 0.6667, 0.3885], ["Ga", 0.8333, 0.1667, 0.3885], ["N", 0.1667, 0.6667, 0.3744], ["N", 0.3333, 1.0, 0.3744], ["N", 0.1667, 0.1667, 0.3744], ["N", 0.3333, 0.5, 0.3744], ["N", 0.5, 0.8333, 0.3744], ["N", 0.5, 0.3333, 0.3744], ["N", 0.6667, 0.6667, 0.3744], ["N", 0.8333, 1.0, 0.3744], ["N", 0.6667, 0.1667, 0.3744], ["N", 0.8333, 0.5, 0.3744], ["N", 0.0, 0.8333, 0.3744], ["N", 1.0, 0.3333, 0.3744], ["H", 0.3333, 1.0, 0.352], ["H", 0.1667, 0.1667, 0.352], ["H", 0.3333, 0.5, 0.352], ["H", 0.5, 0.8333, 0.352], ["H", 0.6667, 0.6667, 0.352], ["H", 0.6667, 0.1667, 0.352], ["H", 0.8333, 0.5, 0.352], ["H", 0.0, 0.8333, 0.352], ["H", 1.0, 0.3333, 0.352], ["Ga", 0.0084, 0.5019, 0.0008], ["Ga", 0.1623, 0.8296, 0.0014], ["Ga", 0.9964, 0.9958, 0.0011], ["Ga", 0.1677, 0.334, 0.9986], ["Ga", 0.3348, 0.6749, 0.0002], ["Ga", 0.3297, 0.1651, 0.9989], ["Ga", 0.4994, 0.4979, 0.9999], ["Ga", 0.6674, 0.8347, 0.0011], ["Ga", 0.5058, 0.0052, 0.0013], ["Ga", 0.6666, 0.333, 0.001], ["Ga", 0.8277, 0.6599, 0.0033], ["Ga", 0.8389, 0.1661, 0.0005], ["N", 0.1693, 0.6696, 0.0157], ["N", 0.3329, 0.9994, 0.0127], ["N", 0.1629, 0.1651, 0.0135], ["N", 0.3347, 0.5043, 0.0125], ["N", 0.5028, 0.8368, 0.0148], ["N", 0.4978, 0.3307, 0.0144], ["N", 0.6626, 0.6651, 0.0143], ["N", 0.8328, 0.997, 0.0155], ["N", 0.6727, 0.1705, 0.0145], ["N", 0.837, 0.4972, 0.0141], ["N", 0.9963, 0.8298, 0.0152], ["N", 0.004, 0.334, 0.0143], ["Ga", 0.1672, 0.667, 0.0578], ["Ga", 0.3334, 0.0003, 0.0567], ["Ga", 0.1662, 0.1669, 0.0568], ["Ga", 0.3333, 0.5006, 0.0564], ["Ga", 0.5003, 0.8336, 0.0575], ["Ga", 0.4994, 0.3327, 0.0572], ["Ga", 0.6654, 0.6666, 0.0576], ["Ga", 0.8334, 0.9997, 0.0577], ["Ga", 0.6681, 0.1674, 0.0574], ["Ga", 0.8342, 0.499, 0.0574], ["Ga", 0.9999, 0.8335, 0.0578], ["Ga", 0.0009, 0.3333, 0.0571], ["N", 0.0, 0.5, 0.0712], ["N", 0.1667, 0.8333, 0.0712], ["N", 0.0, 0.0, 0.0712], ["N", 0.1667, 0.3333, 0.0712], ["N", 0.3333, 0.6667, 0.0712], ["N", 0.3333, 0.1667, 0.0712], ["N", 0.5, 0.5, 0.0712], ["N", 0.6667, 0.8333, 0.0712], ["N", 0.5, 0.0, 0.0712], ["N", 0.6667, 0.3333, 0.0712], ["N", 0.8333, 0.6667, 0.0712], ["N", 0.8333, 0.1667, 0.0712], ["Ga", 0.0, 0.5, 0.1142], ["Ga", 0.1667, 0.8333, 0.1142], ["Ga", 0.0, 0.0, 0.1142], ["Ga", 0.1667, 0.3333, 0.1142], ["Ga", 0.3333, 0.6667, 0.1142], ["Ga", 0.3333, 0.1667, 0.1142], ["Ga", 0.5, 0.5, 0.1142], ["Ga", 0.6667, 0.8333, 0.1142], ["Ga", 0.5, 0.0, 0.1142], ["Ga", 0.6667, 0.3333, 0.1142], ["Ga", 0.8333, 0.6667, 0.1142], ["Ga", 0.8333, 0.1667, 0.1142], ["N", 0.1667, 0.6667, 0.1283], ["N", 0.3333, 1.0, 0.1283], ["N", 0.1667, 0.1667, 0.1283], ["N", 0.3333, 0.5, 0.1283], ["N", 0.5, 0.8333, 0.1283], ["N", 0.5, 0.3333, 0.1283], ["N", 0.6667, 0.6667, 0.1283], ["N", 0.8333, 1.0, 0.1283], ["N", 0.6667, 0.1667, 0.1283], ["N", 0.8333, 0.5, 0.1283], ["N", 0.0, 0.8333, 0.1283], ["N", 1.0, 0.3333, 0.1283], ["Ga", 0.1667, 0.6667, 0.1713], ["Ga", 0.3333, 1.0, 0.1713], ["Ga", 0.1667, 0.1667, 0.1713], ["Ga", 0.3333, 0.5, 0.1713], ["Ga", 0.5, 0.8333, 0.1713], ["Ga", 0.5, 0.3333, 0.1713], ["Ga", 0.6667, 0.6667, 0.1713], ["Ga", 0.8333, 1.0, 0.1713], ["Ga", 0.6667, 0.1667, 0.1713], ["Ga", 0.8333, 0.5, 0.1713], ["Ga", 0.0, 0.8333, 0.1713], ["Ga", 1.0, 0.3333, 0.1713], ["N", 0.0, 0.5, 0.1854], ["N", 0.1667, 0.8333, 0.1854], ["N", 0.0, 0.0, 0.1854], ["N", 0.1667, 0.3333, 0.1854], ["N", 0.3333, 0.6667, 0.1854], ["N", 0.3333, 0.1667, 0.1854], ["N", 0.5, 0.5, 0.1854], ["N", 0.6667, 0.8333, 0.1854], ["N", 0.5, 0.0, 0.1854], ["N", 0.6667, 0.3333, 0.1854], ["N", 0.8333, 0.6667, 0.1854], ["N", 0.8333, 0.1667, 0.1854], ["Ga", 0.0, 0.5, 0.2284], ["Ga", 0.1667, 0.8333, 0.2284], ["Ga", 0.0, 0.0, 0.2284], ["Ga", 0.1667, 0.3333, 0.2284], ["Ga", 0.3333, 0.6667, 0.2284], ["Ga", 0.3333, 0.1667, 0.2284], ["Ga", 0.5, 0.5, 0.2284], ["Ga", 0.6667, 0.8333, 0.2284], ["Ga", 0.5, 0.0, 0.2284], ["Ga", 0.6667, 0.3333, 0.2284], ["Ga", 0.8333, 0.6667, 0.2284], ["Ga", 0.8333, 0.1667, 0.2284], ["N", 0.1667, 0.6667, 0.2425], ["N", 0.3333, 1.0, 0.2425], ["N", 0.1667, 0.1667, 0.2425], ["N", 0.3333, 0.5, 0.2425], ["N", 0.5, 0.8333, 0.2425], ["N", 0.5, 0.3333, 0.2425], ["N", 0.6667, 0.6667, 0.2425], ["N", 0.8333, 1.0, 0.2425], ["N", 0.6667, 0.1667, 0.2425], ["N", 0.8333, 0.5, 0.2425], ["N", 0.0, 0.8333, 0.2425], ["N", 1.0, 0.3333, 0.2425], ["H", 0.3333, 1.0, 0.2649], ["H", 0.1667, 0.1667, 0.2649], ["H", 0.3333, 0.5, 0.2649], ["H", 0.5, 0.8333, 0.2649], ["H", 0.6667, 0.6667, 0.2649], ["H", 0.6667, 0.1667, 0.2649], ["H", 0.8333, 0.5, 0.2649], ["H", 0.0, 0.8333, 0.2649], ["H", 1.0, 0.3333, 0.2649], ["O", 0.6912, 0.5179, 0.9045], ["Al", 0.2104, 0.4758, 0.6805], ["O", 0.3107, 0.495, 0.8081], ["O", 0.352, 0.1241, 0.8128], ["O", 0.9467, 0.4154, 0.7579], ["O", 0.5038, 0.4725, 0.9589], ["Al", 0.4182, 0.309, 0.8111], ["Al", 0.8362, 0.9966, 0.9458], ["Al", 0.7744, 0.2451, 0.7718], ["O", 0.0062, 0.841, 0.7084], ["Al", 0.2847, 0.8204, 0.7481], ["Al", 0.8872, 0.3897, 0.8218], ["Al", 0.3761, 0.6459, 0.7858], ["O", 0.8702, 0.7094, 0.6592], ["O", 0.1362, 0.6258, 0.8636], ["Al", 0.055, 0.5808, 0.7719], ["Al", 0.8719, 0.3735, 0.8956], ["Al", 0.5175, 0.8664, 0.9446], ["O", 0.5224, 0.7741, 0.8057], ["Al", 0.5617, 0.795, 0.739], ["Al", 0.0696, 0.868, 0.744], ["Al", 0.1613, 0.3415, 0.7945], ["Al", 0.2773, 0.2742, 0.8773], ["O", 0.9797, 0.4914, 0.6556], ["O", 0.6225, 0.7861, 0.6524], ["Sm", 0.0289, 0.6431, 0.6945], ["Al", 0.6643, 0.4915, 0.9427], ["O", 0.5018, 0.943, 0.6586], ["O", 0.5331, 0.8805, 0.9081], ["O", 0.3521, 0.7466, 0.9613], ["O", 0.6665, 0.8607, 0.9599], ["O", 0.8354, 0.3666, 0.858], ["O", 0.3346, 0.2665, 0.7752], ["O", 0.8488, 0.0107, 0.9079], ["Sm", 0.5274, 0.6114, 0.8381], ["O", 0.5149, 0.3241, 0.7032], ["O", 0.0122, 0.5657, 0.8096], ["Al", 0.2127, 0.0815, 0.7843], ["O", 0.6758, 0.3483, 0.6528], ["Al", 0.1887, 0.6831, 0.9402], ["O", 0.4133, 0.3599, 0.8491], ["O", 0.676, 0.0411, 0.7081], ["O", 0.1114, 0.7919, 0.9617], ["O", 0.8648, 0.1721, 0.7519], ["Al", 0.0671, 0.6942, 0.8362], ["Al", 0.361, 0.156, 0.6942], ["O", 0.0265, 0.9622, 0.7689], ["Al", 0.955, 0.7842, 0.9482], ["Al", 0.0069, 0.1809, 0.8915], ["O", 0.1555, 0.3208, 0.6584], ["Sm", 0.3918, 0.414, 0.7387], ["O", 0.8108, 0.6992, 0.7873], ["Al", 0.9157, 0.8632, 0.6793], ["O", 0.9583, 0.5361, 0.9134], ["O", 0.9757, 0.3029, 0.9101], ["Al", 0.3413, 0.3309, 0.9425], ["O", 0.3222, 0.6254, 0.657], ["O", 0.5709, 0.4732, 0.8079], ["O", 0.0776, 0.52, 0.963], ["O", 0.0506, 0.7005, 0.7478], ["O", 0.6418, 0.9285, 0.8525], ["Al", 0.6516, 0.9524, 0.8132], ["Al", 0.304, 0.0049, 0.8421], ["O", 0.0895, 0.4667, 0.706], ["O", 0.7432, 0.8858, 0.7491], ["O", 0.5496, 0.0297, 0.9609], ["O", 0.7287, 0.7537, 0.8692], ["O", 0.3624, 0.4927, 0.6972], ["Al", 0.0536, 0.6815, 0.8916], ["O", 0.8036, 0.6377, 0.9619], ["O", 0.206, 0.802, 0.911], ["O", 0.6553, 0.3359, 0.9597], ["Al", 0.6473, 0.9208, 0.6785], ["Al", 0.4777, 0.8582, 0.872], ["O", 0.158, 0.8656, 0.8268], ["Sm", 0.5408, 0.2757, 0.8819], ["O", 0.9874, 0.3013, 0.8119], ["Al", 0.1004, 0.172, 0.6825], ["O", 0.8122, 0.4243, 0.7027], ["Al", 0.0196, 0.3297, 0.7347], ["O", 0.451, 0.1295, 0.9175], ["Al", 0.7776, 0.9329, 0.8732], ["Al", 0.6687, 0.3711, 0.7257], ["O", 0.4154, 0.0379, 0.7031], ["Al", 0.8312, 0.0464, 0.7236], ["Al", 0.7125, 0.5175, 0.7846], ["O", 0.9531, 0.9386, 0.9607], ["O", 0.6366, 0.2183, 0.745], ["Al", 0.2313, 0.5454, 0.8775], ["O", 0.8108, 0.1877, 0.6576], ["O", 0.5267, 0.5126, 0.6543], ["O", 0.7058, 0.2557, 0.9081], ["O", 0.7602, 0.3827, 0.7955], ["O", 0.1232, 0.1706, 0.8076], ["O", 0.6933, 0.1139, 0.7998], ["O", 0.4753, 0.8977, 0.7487], ["Al", 0.5993, 0.1779, 0.9381], ["O", 0.8105, 0.9299, 0.6919], ["O", 0.2267, 0.174, 0.7068], ["Al", 0.0986, 0.4107, 0.9369], ["O", 0.4034, 0.3476, 0.9067], ["O", 0.4628, 0.6301, 0.7551], ["O", 0.937, 0.6726, 0.8621], ["O", 0.219, 0.5602, 0.9166], ["O", 0.6394, 0.4754, 0.7491], ["O", 0.1949, 0.826, 0.6588], ["Al", 0.8238, 0.3453, 0.6696], ["Al", 0.9544, 0.1263, 0.8203], ["O", 0.1704, 0.3689, 0.7565], ["O", 0.3836, 0.2034, 0.6562], ["Al", 0.4828, 0.6358, 0.6735], ["O", 0.2563, 0.7688, 0.7103], ["O", 0.2006, 0.3536, 0.9571], ["O", 0.9931, 0.187, 0.7085], ["O", 0.5321, 0.7686, 0.7012], ["O", 0.2442, 0.6804, 0.7739], ["O", 0.0346, 0.0204, 0.6586], ["O", 0.8773, 0.1549, 0.9622], ["O", 0.9558, 0.7871, 0.9104], ["O", 0.4017, 0.6699, 0.866], ["O", 0.1774, 0.3624, 0.872], ["Sm", 0.2319, 0.0199, 0.9166], ["Al", 0.843, 0.8645, 0.7784], ["O", 0.3031, 0.1697, 0.9592], ["Al", 0.5375, 0.368, 0.6651], ["O", 0.9285, 0.0902, 0.8581], ["Al", 0.5503, 0.0554, 0.728], ["Al", 0.8137, 0.6753, 0.8861], ["O", 0.4214, 0.9654, 0.8575], ["O", 0.2477, 0.9606, 0.7574], ["Al", 0.3451, 0.877, 0.6802], ["O", 0.1408, 0.158, 0.9054], ["O", 0.2942, 0.1122, 0.8711], ["O", 0.8209, 0.9609, 0.8074]]}, "structure_after_r2scan": {"lattice_angstrom": [[9.567, 5.524, 0.0], [-9.567, 5.524, 0.0], [0.0, 0.0, 45.479]], "sites_fractional": [["Ga", 0.9993, 0.501, 0.6157], ["Ga", 0.1696, 0.8341, 0.6187], ["Ga", 0.0048, 0.0037, 0.6175], ["Ga", 0.1659, 0.333, 0.6176], ["Ga", 0.3307, 0.664, 0.6169], ["Ga", 0.3378, 0.1689, 0.6164], ["Ga", 0.5049, 0.5066, 0.6135], ["Ga", 0.6629, 0.8282, 0.6143], ["Ga", 0.5013, 0.9942, 0.6186], ["Ga", 0.6695, 0.3342, 0.6121], ["Ga", 0.838, 0.6726, 0.6193], ["Ga", 0.8324, 0.1693, 0.6181], ["N", 0.1671, 0.6674, 0.603], ["N", 0.3372, 0.0012, 0.6042], ["N", 0.1706, 0.1692, 0.6034], ["N", 0.3325, 0.4982, 0.6026], ["N", 0.4956, 0.8296, 0.6016], ["N", 0.501, 0.3361, 0.6015], ["N", 0.6738, 0.6687, 0.6013], ["N", 0.8342, 0.0011, 0.6043], ["N", 0.6631, 0.1619, 0.6022], ["N", 0.8355, 0.5066, 0.6018], ["N", 0.0057, 0.8378, 0.6036], ["N", 0.0007, 0.3329, 0.6027], ["Ga", 0.1669, 0.6672, 0.5601], ["Ga", 0.3341, 0.9996, 0.5607], ["Ga", 0.1671, 0.1672, 0.5602], ["Ga", 0.3324, 0.4997, 0.5597], ["Ga", 0.4987, 0.833, 0.5595], ["Ga", 0.4995, 0.3334, 0.559], ["Ga", 0.6689, 0.6672, 0.5591], ["Ga", 0.834, 0.0008, 0.5605], ["Ga", 0.6658, 0.1645, 0.5597], ["Ga", 0.8345, 0.5026, 0.5595], ["Ga", 0.0008, 0.8336, 0.5607], ["Ga", 1.0, 0.3331, 0.56], ["N", 0.0, 0.5, 0.5458], ["N", 0.1667, 0.8333, 0.5458], ["N", 0.0, 0.0, 0.5458], ["N", 0.1667, 0.3333, 0.5458], ["N", 0.3333, 0.6667, 0.5458], ["N", 0.3333, 0.1667, 0.5458], ["N", 0.5, 0.5, 0.5458], ["N", 0.6667, 0.8333, 0.5458], ["N", 0.5, 0.0, 0.5458], ["N", 0.6667, 0.3333, 0.5458], ["N", 0.8333, 0.6667, 0.5458], ["N", 0.8333, 0.1667, 0.5458], ["Ga", 0.0, 0.5, 0.5027], ["Ga", 0.1667, 0.8333, 0.5027], ["Ga", 0.0, 0.0, 0.5027], ["Ga", 0.1667, 0.3333, 0.5027], ["Ga", 0.3333, 0.6667, 0.5027], ["Ga", 0.3333, 0.1667, 0.5027], ["Ga", 0.5, 0.5, 0.5027], ["Ga", 0.6667, 0.8333, 0.5027], ["Ga", 0.5, 0.0, 0.5027], ["Ga", 0.6667, 0.3333, 0.5027], ["Ga", 0.8333, 0.6667, 0.5027], ["Ga", 0.8333, 0.1667, 0.5027], ["N", 0.1667, 0.6667, 0.4886], ["N", 0.3333, 1.0, 0.4886], ["N", 0.1667, 0.1667, 0.4886], ["N", 0.3333, 0.5, 0.4886], ["N", 0.5, 0.8333, 0.4886], ["N", 0.5, 0.3333, 0.4886], ["N", 0.6667, 0.6667, 0.4886], ["N", 0.8333, 1.0, 0.4886], ["N", 0.6667, 0.1667, 0.4886], ["N", 0.8333, 0.5, 0.4886], ["N", 0.0, 0.8333, 0.4886], ["N", 1.0, 0.3333, 0.4886], ["Ga", 0.1667, 0.6667, 0.4456], ["Ga", 0.3333, 1.0, 0.4456], ["Ga", 0.1667, 0.1667, 0.4456], ["Ga", 0.3333, 0.5, 0.4456], ["Ga", 0.5, 0.8333, 0.4456], ["Ga", 0.5, 0.3333, 0.4456], ["Ga", 0.6667, 0.6667, 0.4456], ["Ga", 0.8333, 1.0, 0.4456], ["Ga", 0.6667, 0.1667, 0.4456], ["Ga", 0.8333, 0.5, 0.4456], ["Ga", 0.0, 0.8333, 0.4456], ["Ga", 1.0, 0.3333, 0.4456], ["N", 0.0, 0.5, 0.4315], ["N", 0.1667, 0.8333, 0.4315], ["N", 0.0, 0.0, 0.4315], ["N", 0.1667, 0.3333, 0.4315], ["N", 0.3333, 0.6667, 0.4315], ["N", 0.3333, 0.1667, 0.4315], ["N", 0.5, 0.5, 0.4315], ["N", 0.6667, 0.8333, 0.4315], ["N", 0.5, 0.0, 0.4315], ["N", 0.6667, 0.3333, 0.4315], ["N", 0.8333, 0.6667, 0.4315], ["N", 0.8333, 0.1667, 0.4315], ["Ga", 0.0, 0.5, 0.3885], ["Ga", 0.1667, 0.8333, 0.3885], ["Ga", 0.0, 0.0, 0.3885], ["Ga", 0.1667, 0.3333, 0.3885], ["Ga", 0.3333, 0.6667, 0.3885], ["Ga", 0.3333, 0.1667, 0.3885], ["Ga", 0.5, 0.5, 0.3885], ["Ga", 0.6667, 0.8333, 0.3885], ["Ga", 0.5, 0.0, 0.3885], ["Ga", 0.6667, 0.3333, 0.3885], ["Ga", 0.8333, 0.6667, 0.3885], ["Ga", 0.8333, 0.1667, 0.3885], ["N", 0.1667, 0.6667, 0.3744], ["N", 0.3333, 1.0, 0.3744], ["N", 0.1667, 0.1667, 0.3744], ["N", 0.3333, 0.5, 0.3744], ["N", 0.5, 0.8333, 0.3744], ["N", 0.5, 0.3333, 0.3744], ["N", 0.6667, 0.6667, 0.3744], ["N", 0.8333, 1.0, 0.3744], ["N", 0.6667, 0.1667, 0.3744], ["N", 0.8333, 0.5, 0.3744], ["N", 0.0, 0.8333, 0.3744], ["N", 1.0, 0.3333, 0.3744], ["H", 0.3333, 1.0, 0.352], ["H", 0.1667, 0.1667, 0.352], ["H", 0.3333, 0.5, 0.352], ["H", 0.5, 0.8333, 0.352], ["H", 0.6667, 0.6667, 0.352], ["H", 0.6667, 0.1667, 0.352], ["H", 0.8333, 0.5, 0.352], ["H", 0.0, 0.8333, 0.352], ["H", 1.0, 0.3333, 0.352], ["Ga", 0.0071, 0.5014, 0.0005], ["Ga", 0.1605, 0.8288, 0.0009], ["Ga", 0.9954, 0.9946, 0.001], ["Ga", 0.1655, 0.3328, 0.9985], ["Ga", 0.3337, 0.6737, 0.0003], ["Ga", 0.3289, 0.1652, 0.999], ["Ga", 0.4944, 0.4955, 0.9987], ["Ga", 0.6663, 0.834, 0.0011], ["Ga", 0.504, 0.0042, 0.0017], ["Ga", 0.6638, 0.3326, 0.0002], ["Ga", 0.8237, 0.6579, 0.0028], ["Ga", 0.8375, 0.1661, 0.0003], ["N", 0.1682, 0.6694, 0.0155], ["N", 0.331, 0.9985, 0.0129], ["N", 0.1617, 0.1644, 0.0136], ["N", 0.3322, 0.5031, 0.0127], ["N", 0.5019, 0.8362, 0.015], ["N", 0.4963, 0.3309, 0.0144], ["N", 0.659, 0.6631, 0.0141], ["N", 0.8319, 0.9968, 0.0154], ["N", 0.6715, 0.1711, 0.0144], ["N", 0.835, 0.496, 0.0138], ["N", 0.9937, 0.8277, 0.0151], ["N", 0.0026, 0.3338, 0.0144], ["Ga", 0.1671, 0.6671, 0.0576], ["Ga", 0.3329, 0.0001, 0.0566], ["Ga", 0.1659, 0.1668, 0.0567], ["Ga", 0.3332, 0.5004, 0.0563], ["Ga", 0.5002, 0.8335, 0.0575], ["Ga", 0.4993, 0.333, 0.0569], ["Ga", 0.6647, 0.6661, 0.0572], ["Ga", 0.8333, 0.9997, 0.0575], ["Ga", 0.6682, 0.1679, 0.0571], ["Ga", 0.8339, 0.4987, 0.0571], ["Ga", 0.9994, 0.833, 0.0576], ["Ga", 0.0008, 0.3333, 0.0569], ["N", 0.0, 0.5, 0.0712], ["N", 0.1667, 0.8333, 0.0712], ["N", 0.0, 0.0, 0.0712], ["N", 0.1667, 0.3333, 0.0712], ["N", 0.3333, 0.6667, 0.0712], ["N", 0.3333, 0.1667, 0.0712], ["N", 0.5, 0.5, 0.0712], ["N", 0.6667, 0.8333, 0.0712], ["N", 0.5, 0.0, 0.0712], ["N", 0.6667, 0.3333, 0.0712], ["N", 0.8333, 0.6667, 0.0712], ["N", 0.8333, 0.1667, 0.0712], ["Ga", 0.0, 0.5, 0.1142], ["Ga", 0.1667, 0.8333, 0.1142], ["Ga", 0.0, 0.0, 0.1142], ["Ga", 0.1667, 0.3333, 0.1142], ["Ga", 0.3333, 0.6667, 0.1142], ["Ga", 0.3333, 0.1667, 0.1142], ["Ga", 0.5, 0.5, 0.1142], ["Ga", 0.6667, 0.8333, 0.1142], ["Ga", 0.5, 0.0, 0.1142], ["Ga", 0.6667, 0.3333, 0.1142], ["Ga", 0.8333, 0.6667, 0.1142], ["Ga", 0.8333, 0.1667, 0.1142], ["N", 0.1667, 0.6667, 0.1283], ["N", 0.3333, 1.0, 0.1283], ["N", 0.1667, 0.1667, 0.1283], ["N", 0.3333, 0.5, 0.1283], ["N", 0.5, 0.8333, 0.1283], ["N", 0.5, 0.3333, 0.1283], ["N", 0.6667, 0.6667, 0.1283], ["N", 0.8333, 1.0, 0.1283], ["N", 0.6667, 0.1667, 0.1283], ["N", 0.8333, 0.5, 0.1283], ["N", 0.0, 0.8333, 0.1283], ["N", 1.0, 0.3333, 0.1283], ["Ga", 0.1667, 0.6667, 0.1713], ["Ga", 0.3333, 1.0, 0.1713], ["Ga", 0.1667, 0.1667, 0.1713], ["Ga", 0.3333, 0.5, 0.1713], ["Ga", 0.5, 0.8333, 0.1713], ["Ga", 0.5, 0.3333, 0.1713], ["Ga", 0.6667, 0.6667, 0.1713], ["Ga", 0.8333, 1.0, 0.1713], ["Ga", 0.6667, 0.1667, 0.1713], ["Ga", 0.8333, 0.5, 0.1713], ["Ga", 0.0, 0.8333, 0.1713], ["Ga", 1.0, 0.3333, 0.1713], ["N", 0.0, 0.5, 0.1854], ["N", 0.1667, 0.8333, 0.1854], ["N", 0.0, 0.0, 0.1854], ["N", 0.1667, 0.3333, 0.1854], ["N", 0.3333, 0.6667, 0.1854], ["N", 0.3333, 0.1667, 0.1854], ["N", 0.5, 0.5, 0.1854], ["N", 0.6667, 0.8333, 0.1854], ["N", 0.5, 0.0, 0.1854], ["N", 0.6667, 0.3333, 0.1854], ["N", 0.8333, 0.6667, 0.1854], ["N", 0.8333, 0.1667, 0.1854], ["Ga", 0.0, 0.5, 0.2284], ["Ga", 0.1667, 0.8333, 0.2284], ["Ga", 0.0, 0.0, 0.2284], ["Ga", 0.1667, 0.3333, 0.2284], ["Ga", 0.3333, 0.6667, 0.2284], ["Ga", 0.3333, 0.1667, 0.2284], ["Ga", 0.5, 0.5, 0.2284], ["Ga", 0.6667, 0.8333, 0.2284], ["Ga", 0.5, 0.0, 0.2284], ["Ga", 0.6667, 0.3333, 0.2284], ["Ga", 0.8333, 0.6667, 0.2284], ["Ga", 0.8333, 0.1667, 0.2284], ["N", 0.1667, 0.6667, 0.2425], ["N", 0.3333, 1.0, 0.2425], ["N", 0.1667, 0.1667, 0.2425], ["N", 0.3333, 0.5, 0.2425], ["N", 0.5, 0.8333, 0.2425], ["N", 0.5, 0.3333, 0.2425], ["N", 0.6667, 0.6667, 0.2425], ["N", 0.8333, 1.0, 0.2425], ["N", 0.6667, 0.1667, 0.2425], ["N", 0.8333, 0.5, 0.2425], ["N", 0.0, 0.8333, 0.2425], ["N", 1.0, 0.3333, 0.2425], ["H", 0.3333, 1.0, 0.2649], ["H", 0.1667, 0.1667, 0.2649], ["H", 0.3333, 0.5, 0.2649], ["H", 0.5, 0.8333, 0.2649], ["H", 0.6667, 0.6667, 0.2649], ["H", 0.6667, 0.1667, 0.2649], ["H", 0.8333, 0.5, 0.2649], ["H", 0.0, 0.8333, 0.2649], ["H", 1.0, 0.3333, 0.2649], ["O", 0.6944, 0.5348, 0.905], ["Al", 0.2071, 0.4767, 0.6816], ["O", 0.3005, 0.5103, 0.809], ["O", 0.3294, 0.1083, 0.8125], ["O", 0.9364, 0.4142, 0.7588], ["O", 0.4896, 0.4661, 0.9581], ["Al", 0.4002, 0.293, 0.8094], ["Al", 0.838, 0.9977, 0.9461], ["Al", 0.7673, 0.2533, 0.7715], ["O", 0.9977, 0.8467, 0.7086], ["Al", 0.2843, 0.8309, 0.7483], ["Al", 0.8631, 0.3764, 0.8224], ["Al", 0.3657, 0.6641, 0.7879], ["O", 0.8636, 0.7123, 0.6591], ["O", 0.1229, 0.604, 0.8647], ["Al", 0.0393, 0.5814, 0.7727], ["Al", 0.8647, 0.366, 0.8959], ["Al", 0.5184, 0.8673, 0.9448], ["O", 0.5143, 0.7978, 0.8068], ["Al", 0.5541, 0.8037, 0.7396], ["Al", 0.0495, 0.86, 0.7448], ["Al", 0.151, 0.3549, 0.7966], ["Al", 0.2947, 0.2781, 0.8774], ["O", 0.9736, 0.4869, 0.6553], ["O", 0.6178, 0.7893, 0.6529], ["Sm", 0.0163, 0.6426, 0.6948], ["Al", 0.6485, 0.4875, 0.9412], ["O", 0.4948, 0.945, 0.659], ["O", 0.5349, 0.8824, 0.9083], ["O", 0.3539, 0.7445, 0.9614], ["O", 0.6677, 0.8624, 0.9599], ["O", 0.8071, 0.3503, 0.8588], ["O", 0.3259, 0.2465, 0.7722], ["O", 0.8588, 0.0138, 0.9084], ["Sm", 0.5385, 0.6189, 0.835], ["O", 0.5125, 0.3284, 0.7036], ["O", 0.9973, 0.5538, 0.8104], ["Al", 0.1978, 0.0745, 0.7831], ["O", 0.6732, 0.3493, 0.6527], ["Al", 0.1929, 0.6777, 0.9401], ["O", 0.4231, 0.3502, 0.8475], ["O", 0.67, 0.0464, 0.7081], ["O", 0.1098, 0.7909, 0.9612], ["O", 0.8516, 0.172, 0.7524], ["Al", 0.0594, 0.6764, 0.8377], ["Al", 0.3559, 0.1625, 0.6948], ["O", 0.0071, 0.9502, 0.7712], ["Al", 0.9486, 0.777, 0.9484], ["Al", 0.0196, 0.1845, 0.8924], ["O", 0.1499, 0.3219, 0.6589], ["Sm", 0.3933, 0.4265, 0.7421], ["O", 0.7622, 0.6992, 0.7951], ["Al", 0.907, 0.8657, 0.6794], ["O", 0.9487, 0.5253, 0.9144], ["O", 0.9781, 0.3034, 0.9084], ["Al", 0.3239, 0.3139, 0.9397], ["O", 0.3176, 0.6245, 0.6573], ["O", 0.5318, 0.4615, 0.7998], ["O", 0.0781, 0.5186, 0.9629], ["O", 0.0091, 0.6869, 0.7491], ["O", 0.6487, 0.948, 0.8542], ["Al", 0.6496, 0.9727, 0.8151], ["Al", 0.2893, 0.995, 0.8425], ["O", 0.0855, 0.4665, 0.707], ["O", 0.7345, 0.8886, 0.7497], ["O", 0.5475, 0.0278, 0.9618], ["O", 0.7369, 0.7658, 0.8681], ["O", 0.3606, 0.4966, 0.698], ["Al", 0.0457, 0.6688, 0.8927], ["O", 0.7953, 0.633, 0.9618], ["O", 0.2036, 0.7877, 0.9102], ["O", 0.6429, 0.3324, 0.9591], ["Al", 0.6414, 0.9245, 0.6788], ["Al", 0.4792, 0.865, 0.8724], ["O", 0.1581, 0.8451, 0.8281], ["Sm", 0.542, 0.2311, 0.8763], ["O", 0.9804, 0.3036, 0.8143], ["Al", 0.0913, 0.1723, 0.683], ["O", 0.8059, 0.417, 0.7025], ["Al", 0.0127, 0.3305, 0.7359], ["O", 0.4449, 0.1033, 0.9162], ["Al", 0.7828, 0.9414, 0.8738], ["Al", 0.6674, 0.3789, 0.7256], ["O", 0.4097, 0.043, 0.7033], ["Al", 0.824, 0.0491, 0.7242], ["Al", 0.6973, 0.5222, 0.7844], ["O", 0.9517, 0.9356, 0.9608], ["O", 0.6283, 0.2254, 0.7456], ["Al", 0.2369, 0.544, 0.8776], ["O", 0.8047, 0.1833, 0.6571], ["O", 0.5247, 0.5155, 0.6547], ["O", 0.7042, 0.2435, 0.9098], ["O", 0.7466, 0.3929, 0.7958], ["O", 0.1243, 0.1825, 0.8069], ["O", 0.6956, 0.1402, 0.8032], ["O", 0.4721, 0.9101, 0.7491], ["Al", 0.5892, 0.1731, 0.9386], ["O", 0.8034, 0.9333, 0.6925], ["O", 0.2185, 0.1752, 0.7063], ["Al", 0.0941, 0.4055, 0.9369], ["O", 0.4183, 0.3362, 0.9068], ["O", 0.4526, 0.646, 0.7574], ["O", 0.9327, 0.6652, 0.8631], ["O", 0.2203, 0.5532, 0.9169], ["O", 0.6569, 0.501, 0.7468], ["O", 0.1908, 0.8292, 0.6587], ["Al", 0.819, 0.3409, 0.6696], ["Al", 0.9583, 0.1333, 0.8217], ["O", 0.1621, 0.373, 0.7584], ["O", 0.3825, 0.2073, 0.6565], ["Al", 0.479, 0.6389, 0.6743], ["O", 0.2484, 0.7745, 0.7114], ["O", 0.1938, 0.3475, 0.9576], ["O", 0.9867, 0.1885, 0.7096], ["O", 0.5257, 0.7734, 0.7018], ["O", 0.2294, 0.6891, 0.7737], ["O", 0.0251, 0.0221, 0.6586], ["O", 0.879, 0.1569, 0.9621], ["O", 0.9609, 0.7902, 0.9106], ["O", 0.4028, 0.6787, 0.865], ["O", 0.1939, 0.3645, 0.8716], ["Sm", 0.2209, 0.0076, 0.9183], ["Al", 0.8242, 0.8669, 0.7808], ["O", 0.3024, 0.1635, 0.9594], ["Al", 0.5366, 0.3712, 0.6656], ["O", 0.9408, 0.0925, 0.8591], ["Al", 0.5467, 0.0651, 0.7277], ["Al", 0.8152, 0.6836, 0.8864], ["O", 0.4307, 0.985, 0.8579], ["O", 0.2277, 0.9529, 0.7571], ["Al", 0.3381, 0.8816, 0.6809], ["O", 0.1584, 0.1821, 0.9105], ["O", 0.2705, 0.0983, 0.8707], ["O", 0.8152, 0.9773, 0.808]]}, "definitions": "The barrier for holes is the channel's valence edge less the insulator's, and that for electrons is the insulator's conduction edge less the channel's. By our own rule, the glass's valence edge passes over one filled level for every 20 anions, which in oxides usually puts it 0.2 to 0.7 eV under the highest, and with nitrogen can put it further. Its conduction edge passes over up to as many empty levels that are spread over fewer than ten atoms.", "run_times": ["r²SCAN and HSE06 on the channel's crystal in our DFT code (4 atoms): 11 s on 16 vCPUs (Intel Xeon).", "melt, quench and vibrations of the glass with PET-MAD, 6 runs (120 atoms): 2,503 to 2,687 s each on 4 vCPUs (AMD EPYC).", "r²SCAN relaxation of the glass in our DFT code, 6 runs (120 atoms): 153 to 387 s each on 16 vCPUs (AMD EPYC, Intel Xeon).", "levels of the glass in our DFT code, once with HSE06 and twice with dielectric-dependent PBE0, 6 runs (120 atoms): 153 to 725 s each on 16 vCPUs (AMD EPYC, Intel Xeon).", "melt and quench of the insulator on the channel with PET-MAD, 10 runs (302 atoms): 1,101 to 1,780 s each on 16 vCPUs (AMD EPYC, Intel Xeon).", "r²SCAN relaxation of the stack in our DFT code, 10 runs (392 atoms): 353 to 1,156 s each on 16 vCPUs (AMD EPYC, Intel Xeon)."]}